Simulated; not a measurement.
{"formula": "NiPdCuSb", "space_group": "F-43m", "property": "plasma frequency and Fermi velocity", "method": {"name": "r²SCAN", "program": "The DFT code and BoltzTraP2 26.3.1", "known_error": "In our tests on 28 metals, its plasma frequencies missed the measured ones by 13% in the median and were mostly too high, most of all in the magnets Fe and FeSn, at 1.7 and 2.6 times the measured."}, "notes": ["BoltzTraP2 interpolated the bands from 120 irreducible k-points. The sums over the Fermi surface are at 300 K, without spin–orbit coupling. The plasma frequency is Drude's, unscreened. All electrons are taken to have one mean free path λ, which isn't calculated. Correlations that make electrons heavier are left out."], "values": {"plasma_frequency_eV": 6.56, "rms_fermi_velocity_1e5_m_per_s": 7.28, "resistivity_times_mean_free_path_1e-16_ohm_m2": 8.36}, "structure": {"cell": {"a": 6.137}, "sites": [["Ni", "4a", 0, 0, 0], ["Pd", "4b", 0.5, 0.5, 0.5], ["Cu", "4c", 0.25, 0.25, 0.25], ["Sb", "4d", 0.75, 0.75, 0.75]], "relaxed_in": "r²SCAN", "starting_structure": "a calculated one from the Alexandria database"}, "ground_state": {"method": "r²SCAN", "program": "dft", "energy_above_hull_meV_per_atom": 115, "magnetic_order": "none"}, "notes_on_the_results": {"notes": ["On their own k-mesh, these sums have 0.45 states per eV and atom at the Fermi level."]}, "run_times": {"this_property": ["r²SCAN single point with band energies, 3 runs (4 atoms, 9×9×9 k-mesh): from 8 s (bands at 56 k-points) to 17 s (bands at 320 k-points) on 4 vCPUs (AMD EPYC), summing to 33 s.", "BoltzTraP2, band interpolation and Boltzmann transport, 2 runs (4 atoms, 3 bands): 9 s (56 irreducible k-points) and 10 s (120 irreducible k-points) on 4 vCPUs (Intel Xeon).", "Together these used 3.5 vCPU-minutes."]}}